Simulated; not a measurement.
{"formula": "FeCo7Ni2", "space_group": "P-1", "property": "plasma frequency and Fermi velocity", "method": {"name": "r²SCAN", "program": "The DFT code and BoltzTraP2 26.3.1", "known_error": "In our tests on 28 metals, its plasma frequencies missed the measured ones by 13% in the median and were mostly too high, most of all in the magnets Fe and FeSn, at 1.7 and 2.6 times the measured."}, "notes": ["BoltzTraP2 interpolated the bands from 7957 irreducible k-points. The sums over the Fermi surface are at 300 K, without spin–orbit coupling. The plasma frequency is Drude's, unscreened. All electrons are taken to have one mean free path λ, which isn't calculated. Correlations that make electrons heavier are left out.", "These are the figures of the magnetic order that is given, and can change much with that order.", "The remaining notes are on the crystal's structure and ground state.", "r²SCAN puts the magnetic metals Cr, Fe and Co too low in energy beside many of their compounds, so one that has been made can seem unstable, most of all where that element is among its competing phases.", "r²SCAN can give a metal moments that are too large, or that the real one lacks, and can choose the wrong order."], "values": {"plasma_frequency_eV": 6.25, "rms_fermi_velocity_1e5_m_per_s": 4.35, "resistivity_times_mean_free_path_1e-16_ohm_m2": 8.58, "lowest_plasma_frequency_eV": 6.07, "highest_plasma_frequency_eV": 6.38, "resistivity_times_mean_free_path_along_best_axis_1e-16_ohm_m2": 7.86, "resistivity_times_mean_free_path_along_worst_axis_1e-16_ohm_m2": 9.16, "spin_polarisation_of_current_percent": 76}, "structure": {"cell": {"a": 4.314, "b": 4.295, "c": 6.558, "alpha": 109.31, "beta": 102.88, "gamma": 99.27}, "sites": [["Fe", "1a", 0, 0, 0], ["Co", "1f", 0.5, 0, 0.5], ["Co", "2i", 0.1012, 0.2049, 0.6981], ["Co", "2i", 0.2022, 0.4029, 0.4046], ["Co", "2i", 0.3075, 0.6032, 0.102], ["Ni", "2i", 0.3984, 0.8008, 0.7996]], "relaxed_in": "r²SCAN", "starting_structure": "a calculated one from the Alexandria database"}, "ground_state": {"method": "r²SCAN", "program": "dft", "energy_above_hull_meV_per_atom": 59, "magnetic_order": "ferromagnetic"}, "notes_on_the_results": {"notes": ["The plasma frequency is 6.38 eV at 16° from the normal to the ac plane, 6.30 at 25° from [1−10] and 6.07 at 13° from [11−1], with a root mean square of 6.25.", "The resistivity times λ is 7.86 × 10⁻¹⁶ Ω m² at 8° from the normal to the ac plane, 8.84 at 22° from the normal to the bc plane and 9.16 at 10° from [10−1], with a harmonic mean of 8.58.", "The mean plasma frequency is 5.87 eV for the majority spin and 2.15 eV for the minority spin, which add in squares. In these sums the two spins have 0.13 and 0.73 states per eV and atom, with root-mean-square velocities of 10.5 and 1.62 × 10⁵ m/s. With one relaxation time, the current's spin polarisation is 76%, in favour of the majority spin."]}, "run_times": {"this_property": ["r²SCAN single point with band energies, 38 runs (10 atoms, 960 k-points, spin-polarised): from 59 s (bands at 320 k-points) to 2.5 min (bands at 362 k-points) on 16 vCPUs, summing to 48 min.", "BoltzTraP2, band interpolation and Boltzmann transport, 3 runs (10 atoms, 18 bands): from 40 s (424 irreducible k-points) to 80 s (2,867 irreducible k-points) on 4 vCPUs (AMD EPYC), summing to 2.8 min.", "BoltzTraP2, band interpolation and Boltzmann transport (10 atoms, 18 bands, 7,957 irreducible k-points): 3.5 min on 32 vCPUs (AMD EPYC).", "Together these used 15 vCPU-hours."]}}